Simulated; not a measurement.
{"formula": "CaIr4Bi12", "space_group": "Im-3", "property": "plasma frequency and Fermi velocity", "method": {"name": "r²SCAN+rVV10", "program": "The DFT code and BoltzTraP2 26.3.1", "known_error": "In our tests on 28 metals, its plasma frequencies missed the measured ones by 13% in the median and were mostly too high, most of all in the magnets Fe and FeSn, at 1.7 and 2.6 times the measured."}, "notes": ["BoltzTraP2 interpolated the bands from 518 irreducible k-points. The sums over the Fermi surface are at 300 K, without spin–orbit coupling. The plasma frequency is Drude's, unscreened. All electrons are taken to have one mean free path λ, which isn't calculated. Correlations that make electrons heavier are left out."], "values": {"plasma_frequency_eV": 2.12, "rms_fermi_velocity_1e5_m_per_s": 4.04, "resistivity_times_mean_free_path_1e-16_ohm_m2": 53.4}, "structure": {"cell": {"a": 9.752}, "sites": [["Ca", "2a", 0, 0, 0], ["Ir", "8c", 0.25, 0.25, 0.25], ["Bi", "24g", 0, 0.1574, 0.335]], "relaxed_in": "r²SCAN+rVV10", "starting_structure": "a calculated one from the Alexandria database"}, "ground_state": {"method": "r²SCAN+rVV10", "program": "dft", "energy_above_hull_meV_per_atom": 21, "magnetic_order": "none"}, "notes_on_the_results": {"notes": ["On their own k-mesh, these sums have 0.29 states per eV and atom at the Fermi level."]}, "run_times": {"this_property": ["r²SCAN+rVV10 single point with band energies, 9 runs (17 atoms, 5×5×5 k-mesh): from 10 s (bands at 18 k-points) to 1.7 min (bands at 320 k-points) on 16 vCPUs, summing to 6.8 min.", "BoltzTraP2, band interpolation and Boltzmann transport, 5 runs (17 atoms, 5 bands): from 2 s (18 irreducible k-points) to 5 s (518 irreducible k-points) on 4 vCPUs (Intel Xeon), summing to 15 s.", "Together these used 1.8 vCPU-hours."]}}